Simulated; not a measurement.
{"formula": "CaLa2Mg", "space_group": "Immm", "property": "optical response and colour of a metal", "method": {"name": "r²SCAN", "program": "dft", "known_error": "In our tests on 21 metals, its reflectance near 633 nm missed the measured one by 4 percentage points in the median, but by 19 to 28 in copper, TiN and AuAl₂, and in an earlier test by 38 in VN."}, "notes": ["The spectrum is that of independent particles, without local fields or spin–orbit coupling. The free electrons' damping isn't calculated, but taken as 0.1 eV. The transitions between bands are smeared by 0.1 eV, and their lifetimes, which would smooth peaks and dips, are left out.", "A reflectance is a flat surface's at normal incidence, and the colour is that of its mirror reflection in daylight. They and ε are means over polarisations. The film is free-standing and has that mean ε, and the sunlight is AM1.5G. The sphere is far smaller than the wavelength, and a value for a range is a mean over photon energy.", "r²SCAN misplaces the f levels of La, so the transitions from or to them are unreliable.", "The lowest plasmon is taken as the first energy at which ε₁ rises through zero with an ε₂ under 2, or under 5 if that zero is sharp. The strongest peak of energy loss can lie far higher. Over 8 eV ε₁ often grazes zero, so the plasmon can be many eV wide, and another zero could have counted. Its energy hasn't been tested against measurement."], "values": {"unscreened_plasma_energy_of_free_electrons_eV": 2.92, "least_unscreened_plasma_energy_over_polarisations_eV": 2.54, "polarisation_of_plasmon_and_onset": "along a", "lowest_plasmon_eV": 10.09, "interband_onset_eV": null, "reflectance_percent": {"450 nm": 65, "550 nm": 67, "633 nm": 67, "650 nm": 67}, "permittivity_at_633_nm": {"ε1": -12, "ε2": 19}, "interband_ε2": {"0.5 eV": 74, "0.75 eV": 57, "1 eV": 42, "1.25 eV": 31, "1.5 eV": 26, "2 eV": 18, "3 eV": 6.6, "5 eV": 2.9}, "plasmonic_quality_−ε1/ε2_at_633_nm": 0.64, "colour_CIELAB": {"L*": 86, "a*": 0, "b*": 2, "C*": 2}, "sunlight_absorbed_by_an_opaque_piece_percent": 33, "daylight_through_a_10_nm_film_percent": 28, "width_of_hyperbolic_range_eV": 0.0, "absorption_of_a_small_sphere_in_water_um2_per_um3": {"400 to 700 nm": 23, "700 to 1350 nm": 4.7}, "mean_interband_ε2_from_800_to_2500_nm": 44}, "structure": {"cell": {"a": 3.87, "b": 5.684, "c": 12.675}, "sites": [["Ca", "2a", 0, 0, 0], ["La", "4j", 0.5, 0, 0.2807], ["Mg", "2c", 0.5, 0.5, 0]], "relaxed_in": "r²SCAN", "starting_structure": "a calculated one from the Alexandria database"}, "ground_state": {"method": "r²SCAN", "program": "dft", "energy_above_hull_meV_per_atom": 53, "magnetic_order": "none"}, "notes_on_the_results": {"notes": ["The free electrons' plasma energy is 2.92 eV (3.5 along a, 2.5 along b and 2.6 along c). The plasmon is given for light polarised along a, where the crystal conducts best. With the transitions between bands, the lowest plasmon lies at 10.09 eV, where that polarisation's ε₁ rises through zero and ε₂, with the free electrons' part, is 0.31.", "Up to 8 eV, the mean ε₂ of the transitions between bands has a local peak of 2.9 at 6.2 eV. For light polarised along a, the ε₂ of the transitions between bands is already over 1 at 0.3 eV, the lowest energy that is looked at, so no onset is given. A clear window, in which it stays under 1 just above the plasmon, is looked for only where the plasmon lies under 5 eV.", "At 633 nm, by axis, ε is −18 + 19i along a, −10 + 24i along b and −8.2 + 14i along c. Depending on the polarisation, it reflects 74% along a, 66% along b and 62% along c, a contrast of 12 points.", "The absorption of a small sphere of it in water has no strong, clear peak between 0.5 and 5 eV, but rises to 141 μm² per μm³ by 5 eV. The sphere's plasmon needs ε₁ near −3.5 and a small ε₂.", "From 0.34 eV to 0.80 eV, ε₁ is negative for one polarisation and positive for another. But to count as hyperbolic it has to be larger in size than ε₂ in both, and no such range is 0.05 eV wide. Within that stretch it comes nearest at 0.52 eV, where ε is −51 + 98i along a, −1.1 + 71i along b and 21 + 64i along c."]}, "run_times": {"this_property": ["r²SCAN single point with independent-particle optics (4 atoms, 480 k-points, 240-point k-mesh for the optics, 89 bands, k·p interpolation between the k-points): 80 s on 4 vCPUs (Intel Xeon)."]}}